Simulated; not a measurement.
{"material": "amorphous Sn₅₆In₄₄ oxide", "nominal_atomic_percent": {"In": 15.83, "O": 64.03, "Sn": 20.14}, "how_its_cells_were_made": "The learned potential PET-MAD-S 1.6 cooled 6 melts of about 101 atoms (starting temperature 3400 to 4300 K) at 75 to 280 K/ps, with its pressure corrected to DFT's, to 45% of their starting temperature, and then to 300 K in a few ps. VASP, in r²SCAN+rVV10 without spin, then relaxed each glass's atoms and volume at 0 K. Springs kept the hot anions from pairing. So fast a quench leaves more disorder than a real glass has, and the composition may really crystallise or unmix.", "cell": "Number 6 of 6. One cell's values scatter about the glass's.", "atoms_in_the_cell": {"In": 16, "O": 66, "Sn": 21}, "structure": {"method": "A learned potential's quench, last relaxed in r²SCAN+rVV10 by our DFT code.", "cubic_cell_side_angstrom": 10.972, "positions_angstrom": {"In": [[1.97, 9.26, 1.9], [10.0, 9.08, 8.07], [7.24, 7.47, 8.71], [8.3, 4.19, 3.8], [6.93, 9.57, 5.88], [4.56, 10.88, 10.51], [2.05, 8.77, 9.52], [4.38, 5.65, 9.54], [2.73, 2.12, 2.12], [8.8, 4.05, 8.95], [7.76, 5.5, 0.78], [3.15, 4.07, 4.6], [7.42, 0.75, 8.29], [8.25, 9.6, 0.27], [1.79, 3.62, 9.34], [6.52, 2.12, 5.5]], "O": [[7.81, 9.77, 2.4], [8.0, 0.41, 6.13], [8.97, 4.09, 1.91], [9.74, 5.22, 10.6], [8.04, 5.68, 7.92], [10.87, 3.77, 8.37], [8.84, 10.51, 9.25], [6.36, 6.65, 10.47], [4.16, 6.3, 4.96], [4.94, 1.11, 6.57], [4.18, 7.87, 9.46], [6.52, 7.99, 4.63], [6.85, 2.7, 7.49], [8.76, 7.52, 1.22], [1.25, 1.6, 9.63], [8.96, 2.01, 9.03], [7.4, 5.27, 5.4], [0.41, 1.72, 6.6], [1.69, 4.22, 0.45], [5.6, 8.13, 2.3], [0.46, 8.64, 3.23], [1.8, 4.61, 6.2], [7.13, 3.95, 10.5], [6.19, 9.5, 10.77], [7.14, 5.84, 2.73], [0.99, 8.31, 0.27], [10.06, 10.63, 0.68], [2.89, 2.47, 7.81], [4.31, 3.51, 9.96], [9.29, 2.83, 5.53], [4.38, 1.46, 0.97], [4.67, 9.35, 5.72], [9.23, 7.46, 4.28], [5.07, 4.77, 7.87], [3.69, 4.0, 2.49], [2.37, 5.56, 8.81], [3.49, 9.37, 0.47], [10.52, 5.81, 6.99], [5.92, 0.15, 4.21], [1.67, 5.29, 3.59], [7.11, 1.22, 0.88], [3.21, 1.88, 4.17], [5.69, 7.27, 7.27], [2.59, 8.15, 7.44], [0.24, 6.1, 1.67], [9.12, 1.02, 3.4], [10.32, 2.19, 0.54], [1.66, 0.36, 1.59], [3.92, 6.21, 0.5], [6.92, 2.61, 3.56], [6.32, 9.75, 7.94], [0.39, 7.52, 8.8], [4.98, 3.72, 5.58], [10.09, 5.09, 4.63], [0.57, 10.34, 8.81], [10.44, 9.97, 6.16], [5.67, 1.34, 9.41], [0.68, 2.76, 2.67], [0.44, 0.29, 4.09], [2.98, 7.44, 2.62], [3.37, 10.44, 8.75], [3.06, 9.7, 3.84], [8.98, 8.07, 9.76], [1.01, 7.52, 5.49], [8.4, 8.21, 6.93], [2.31, 10.68, 6.18]], "Sn": [[10.33, 0.88, 9.98], [4.85, 2.75, 7.94], [7.23, 0.72, 2.77], [8.89, 6.42, 6.08], [1.81, 0.75, 7.84], [5.6, 5.58, 6.14], [1.45, 6.47, 7.26], [3.94, 0.25, 5.02], [4.99, 7.96, 0.42], [4.45, 8.89, 7.68], [9.92, 0.87, 5.39], [2.6, 5.57, 1.83], [0.17, 6.66, 3.75], [10.92, 3.79, 6.35], [10.78, 0.93, 2.19], [1.08, 9.52, 4.98], [10.8, 4.01, 1.26], [7.65, 7.78, 2.97], [10.43, 7.11, 10.86], [5.81, 2.59, 0.09], [4.42, 8.02, 3.97]]}}, "density": {"method": "The volume that VASP's r²SCAN+rVV10 gave after the learned potential's quench.", "known_error": "It was 4% from the measured density (root mean square) in 45 oxide glasses and dense films.", "g_per_cm3": 6.77}, "thermal_conductivity": {"method": "Calculated by the harmonic theory of Allen and Feldman, in r²SCAN+rVV10 without spin, by our plane-wave PAW DFT code. That relaxed the cell's atoms again at its volume, to 0.003 eV/Å, and found its force constants by perturbation theory, at 500 eV and Γ. They were interpolated to 4×4×4 wavevectors, with the long-ranged forces of the Born charges. A mode's diffusivity sums its couplings to the others by the heat flux, and we gave that sum's delta function a Gaussian's standard deviation of 1 meV, which is four spacings of the lower half of the modes. The modes have Bose–Einstein statistics, and the structure is frozen at every temperature. Anharmonicity, the long free paths of sound waves, any electrons' heat and a film's interfaces are left out.", "known_error": "It usually reads low, and it failed its check on films. For about 55 bulk oxide glasses at room temperature, it gave a median 0.8 of the measured value, and 0.65 to 1.1 for eight in ten. About a quarter of those were measured as diffusivities, which we multiplied by our own heat capacities. For 19 oxide and nitride films the median was 0.8 too, but that range was 0.5 to 1.6, and it predicted the changes between one laboratory's films no better than assuming none. In–Zn and In–Ga–Zn oxides read 0.45 to 0.75, and no oxide of Hf or Zr could be checked. Other temperatures are nearly unchecked, and the cold values can be much lower still, as Si₃N₄'s was at 100 K.", "at_300_k_w_per_m_k": 0.839, "along_x_y_and_z_at_300_k_w_per_m_k": [0.788, 0.895, 0.833], "by_temperature_w_per_m_k": {"100 K": 0.448, "150 K": 0.601, "200 K": 0.709, "250 K": 0.786, "300 K": 0.839, "400 K": 0.904, "500 K": 0.939, "600 K": 0.96}}, "dielectric_response": {"method": "Perturbation theory in r²SCAN+rVV10 by our DFT code, on a shifted 2×2×2 mesh, with the ions' part from the harmonic modes at Γ. One soft mode can dominate that part in a cell.", "known_error": "These weren't themselves checked against measurements. In 356 oxide cells both constants were a median 2% above those of a method in VASP, whose static constant erred by about 25% against measured oxides. That one was 1.6 to 1.8 times too high for five of nine films with much La or Zr, and only 0.4 to 0.6 of the four highest measured constants, those of Nb₂O₅, SrTa₂O₆, LaLuO₃ and a bismuth borate.", "electronic_dielectric_constant": 4.42, "static_dielectric_constant": 14.5, "mean_born_charges_e": {"In": 3.37, "O": -2.12, "Sn": 4.08}}, "notes_on_the_results": {"remarks": ["3 of the 6 melts showed Bragg peaks at first, and ended amorphous only when cooled again, faster."]}, "run_times": ["r²SCAN+rVV10 relaxation, perturbation theory with a field and Allen–Feldman sums in our DFT code (103 atoms): 710 s on 16 vCPUs (AMD EPYC)."]}